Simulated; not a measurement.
{"formula": "C6H4BrCu2N5", "space_group": "Cc", "property": "Seebeck coefficient against doping and temperature", "of": {"carriers": "electrons"}, "method": {"name": "Boltzmann equation at a constant relaxation time, on HSE06's bands with spin–orbit coupling, as our own script fitted them to its levels and r²SCAN's", "program": "The DFT code and BoltzTraP2 26.3.1", "known_error": "In our only tests with gaps over 1 eV in r²SCAN, on three oxides and TiCoSb, whose gaps reach 2.2 eV, it fell short of all 14 measured coefficients, typically by a third."}, "notes": ["BoltzTraP2 interpolated the bands from 171 k-points that symmetry leaves distinct, and misses further points near the edges by about 2 meV.", "Each mass is that of one parabolic band with as many electrons and the same conductivity or Seebeck coefficient.", "While one sign of carrier conducts, the coefficient depends on how the relaxation time changes with energy, and not on its length. The second set of values has scattering in proportion to the density of states, which in doped crystals missed measurements by more, nearly always falling short, and sometimes had the wrong sign.", "The highest power factor is sought among the dopings of 10¹⁷ to 10²¹ per cm³ that give the coefficient the carriers' own sign, and leave the Fermi level within 0.5 eV of the gap.", "Doping only moves the Fermi level in the static crystal's bands, which is crude at 10²¹ per cm³. Phonon drag and polarons are left out, and whether the crystal can be so doped or so heated isn't calculated.", "The remaining notes are on the crystal's structure and ground state.", "r²SCAN binds monovalent Cu in halides too weakly against divalent Cu and the metal, by 0.3 to 0.5 eV for each Cu atom in our tests against measurement. So it makes the real CuCl, CuBr and CuI unstable, and halides with less Cu too stable.", "r²SCAN+rVV10 puts Cu's and Ag's filled d levels too high, so such a compound's gap is typically 0.6 to 1.1 eV too narrow, and can close."], "caution": "Some of these results are doubtful; see the notes after them.", "structure": {"cell": {"a": 19.565, "b": 3.679, "c": 11.498, "beta": 103.43}, "sites": [["Cu", "4a", 0, 0.03, 0], ["Cu", "4a", 0.0977, 0.1493, 0.8151], ["C", "4a", 0.2143, 0.0437, 0.7173], ["C", "4a", 0.2446, 0.3288, 0.9006], ["C", "4a", 0.2809, 0.0932, 0.6996], ["C", "4a", 0.3131, 0.3812, 0.8909], ["C", "4a", 0.3318, 0.2717, 0.7863], ["C", "4a", 0.3985, 0.3556, 0.7577], ["N", "4a", 0.1949, 0.1678, 0.8152], ["N", "4a", 0.4055, 0.325, 0.645], ["N", "4a", 0.4576, 0.4885, 0.8289], ["N", "4a", 0.4693, 0.4424, 0.646], ["N", "4a", 0.5017, 0.4612, 0.2565], ["H", "4a", 0.1743, 0.0954, 0.1516], ["H", "4a", 0.227, 0.4283, 0.9776], ["H", "4a", 0.2936, -0.0025, 0.6181], ["H", "4a", 0.3497, 0.5197, 0.9624], ["Br", "4a", 0.0906, 0.4694, 0.5059]], "relaxed_in": "r²SCAN+rVV10", "starting_structure": "a measured one from the Crystallography Open Database"}, "values": {"net_doping_per_cm3": [1e+18, 1e+19, 1e+20, 1e+21], "seebeck_coefficient_microvolt_per_K": {"300 K": [-698, -499, -301, -112], "600 K": [-760, -561, -363, -166], "900 K": [-779, -581, -382, -179]}, "seebeck_coefficient_with_scattering_by_density_of_states_microvolt_per_K": {"300 K": [-673, -475, -278, -89], "600 K": [-734, -535, -337, -138], "900 K": [-758, -560, -361, -159]}, "seebeck_coefficient_by_axis_microvolt_per_K": {"best conducting": {"300 K": [-698, -500, -302, -118], "600 K": [-767, -569, -371, -176], "900 K": [-786, -587, -388, -186]}, "second": {"300 K": [-706, -508, -309, -106], "600 K": [-744, -546, -346, -142], "900 K": [-761, -562, -363, -158]}, "third": {"300 K": [-669, -471, -272, -62], "600 K": [-712, -514, -314, -109], "900 K": [-737, -538, -340, -135]}}, "conductivity_over_relaxation_time_1e18_per_ohm_m_s": {"300 K": [0.0052, 0.052, 0.51, 4.0], "600 K": [0.0035, 0.035, 0.34, 3.0], "900 K": [0.0026, 0.026, 0.26, 2.3]}, "conductivity_over_relaxation_time_by_axis_1e18_per_ohm_m_s": {"best conducting": {"300 K": [0.011, 0.11, 1.1, 8.6], "600 K": [0.0078, 0.078, 0.77, 6.9], "900 K": [0.006, 0.06, 0.59, 5.4]}, "second": {"300 K": [0.0033, 0.033, 0.33, 2.8], "600 K": [0.0021, 0.021, 0.21, 1.8], "900 K": [0.0015, 0.015, 0.14, 1.2]}, "third": {"300 K": [0.0011, 0.011, 0.1, 0.67], "600 K": [0.00051, 0.0051, 0.05, 0.37], "900 K": [0.00031, 0.0031, 0.03, 0.24]}}, "fermi_level_above_the_conduction_band_bottom_eV": {"300 K": [-0.16, -0.1, -0.04, 0.04], "600 K": [-0.37, -0.25, -0.13, 0.0], "900 K": [-0.59, -0.42, -0.24, -0.04]}, "conductivity_mass_in_electron_masses": {"300 K": [5.4, 5.4, 5.5, 7.0], "600 K": [8.1, 8.1, 8.2, 9.3], "900 K": [11, 11, 11, 12]}, "seebeck_mass_in_electron_masses": {"300 K": [4.9, 4.9, 4.8, 4.1], "600 K": [3.9, 3.9, 3.9, 3.6], "900 K": [3.0, 3.0, 3.0, 2.7]}, "highest_power_factor_over_relaxation_time_1e10_W_per_m_K2_s": {"300 K": 6.3, "600 K": 8.6, "900 K": 7.5}, "doping_at_that_power_factor_per_cm3": {"300 K": 4e+20, "600 K": 8e+20, "900 K": 8e+20}, "seebeck_coefficient_at_that_power_factor_microvolt_per_K": {"300 K": -184, "600 K": -189, "900 K": -200}, "gap_of_these_bands_eV": 2.37}, "ground_state": {"method": "r²SCAN+rVV10", "program": "dft", "energy_above_hull_meV_per_atom": 268, "magnetic_order": "none"}, "notes_on_the_results": {"notes": ["The electrons are so heavy that they may hop rather than move in bands, which the calculation assumes.", "The bands are r²SCAN's, corrected by a fit to HSE06's own levels at 36 k-points. Near the edges the fit misses a point that is left out of it by about 8 meV, on average.", "The bands have a gap of 2.37 eV, against a gap of 1.34 eV in r²SCAN with spin–orbit coupling.", "Within 0.3 eV of their bottom, the conduction bands have minima at the zone-boundary point k = (0.5, 0.5, 0) (2 valleys). Here k is in the reciprocal axes of the conventional cell. Near the valence band's top the fit misses one of HSE06's own levels by 34 meV. Valleys with a barrier of under 15 meV between them count as one.", "The values without an axis are for grains of all orientations side by side. In so low a symmetry the axes are the conductivity's principal ones, which are found anew at each doping and temperature. It can conduct under 5% as well along the third as it does at best, so the coefficient there is of little use."]}, "run_times": {"this_property": ["r²SCAN single point (36 atoms, 24 k-points): 21 s on 4 vCPUs (AMD EPYC).", "r²SCAN single point (36 atoms, 120 k-points): 20 s on 16 vCPUs (AMD EPYC).", "r²SCAN single point with band energies, 2 runs (36 atoms, 24 k-points): 15 s (bands at 25 k-points) and 24 s (bands at 63 k-points) on 16 vCPUs (AMD EPYC).", "r²SCAN+SOC single point with band energies, 5 runs (36 atoms, 24 k-points): from 32 s (bands at 6 k-points) to 2.4 min (bands at 66 k-points) on 16 vCPUs (Intel Xeon), summing to 7.0 min.", "Gaussian-process model of a hybrid's correction to the bands, 3 runs: 1 to 2 s each on 4 vCPUs (AMD EPYC), summing to 5 s.", "HSE06+SOC single point with band energies, 3 runs (36 atoms, 10 k-points, light settings): from 5.5 min (bands at 9 k-points) to 6.0 min (bands at 12 k-points) on 32 vCPUs (Intel Xeon), summing to 17 min.", "BoltzTraP2, band interpolation and Boltzmann transport (36 atoms, 30 bands, 171 irreducible k-points): 6 s on 4 vCPUs (AMD EPYC).", "BoltzTraP2, band interpolation and search for valleys (36 atoms, 30 bands, 171 irreducible k-points): 3 s on 4 vCPUs (AMD EPYC).", "Together these used 11 vCPU-hours."]}}